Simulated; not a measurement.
{"formula": "K3O(NO2)", "space_group": "I4cm", "property": "relaxed structure and formation energy", "method": {"name": "r²SCAN", "program": "dft", "known_error": "On oxides and halides in our tests, it missed measured formation enthalpies by 0.07 eV per atom and volumes by 1% on average. Its competing phases and elements may have used one too. Put on one zero, their energies agreed within 0.13 meV per atom in nine of ten, but about one magnetic run in fifty ended in another state."}, "notes": ["The hull is built from a list of measured and predicted phases of these elements, in the same method. Most of those were relaxed by a learned potential and then loosely by DFT, which in a few left the potential's cell as it was.", "A label such as K1 counts that element's sites, in the structure's order.", "The formation energy is relative to bcc K, N₂ molecules and O₂ molecules.", "Our list of phases has no other structure of this formula, so none was compared."], "caution": "Some of these results are doubtful; see the notes after them.", "values": {"formation_energy_eV_per_atom": -1.075, "energy_above_hull_meV_per_atom": 22, "cohesive_energy_eV_per_atom": 3.34, "band_gap_eV": 0.32, "gap_is_direct": false, "least_direct_gap_eV": 0.41, "density_g_per_cm3": 2.24, "volume_Å3_per_atom": 18.97, "magnetic_order": "none", "dimensions_of_bonding": 3, "is_polar": true, "nearest_neighbours_Å": {"N–O": 1.27, "K–O": 2.55}, "neighbours": {"K1": "6 O (1 at 2.55, 1 at 2.63 and 4 at 2.94 Å) [KO₆ octahedron, uneven bonds, angles 83 to 97°]", "K2": "6 O (2 at 2.61 and 4 at 2.99 to 3.16 Å, the nearest two 151° apart) and 1 N at 3.03 Å [1 more N at 3.39 Å]", "N": "2 O at 1.27 Å (115° apart) and 2 K at 3.03 Å", "O1": "6 K (1 at 2.55, 4 at 2.61 and 1 at 2.63 Å)", "O2": "1 N at 1.27 Å and 6 K at 2.94 to 3.16 Å"}, "shortest_distances_of_other_pairs_Å": {"K–K": 3.6}, "lowest_mixture_of_other_formulas": [{"formula": "K3NO4", "space_group": "Pnma", "share_of_atoms": 0.571, "formation_energy_eV_per_atom": -1.158, "structure_is_from": "the Materials Project"}, {"formula": "K2O", "space_group": "Fm-3m", "share_of_atoms": 0.214, "formation_energy_eV_per_atom": -1.167, "structure_is_from": "the Materials Project"}, {"formula": "KNO", "space_group": "P2_1/c", "share_of_atoms": 0.214, "formation_energy_eV_per_atom": -0.866, "structure_is_by_analogy": true}], "energy_above_that_mixture_meV_per_atom": 22}, "measured": ["Measured at an unlisted temperature: a = 7.269 Å and c = 10.463 Å (Jansen and Wolf, Zeitschrift für anorganische und allgemeine Chemie 502, 153, 1983; COD 1536071). The relaxed volume is 3.9% smaller. In the measured cell, the relaxed fractional coordinates put every atom within 0.20 Å of its measured place. One N atom's 2 nearest O in the measured crystal lie at a mean of 1.22 Å, and in the relaxed one the same atoms lie at a mean of 1.27 Å. Either the calculation or the measurement may be at fault, since published coordinates are often much less sure than the cell.", "Measured: volume 19.74 Å³/atom (diffraction)."], "structure": {"cell": {"a": 7.157, "c": 10.37}, "sites": [["K", "4a", 0, 0, 0], ["K", "8c", 0.1868, 0.6868, 0.2603], ["N", "4b", 0.5, 0, 0.0314], ["O", "4a", 0, 0, 0.2462], ["O", "8c", 0.1054, 0.6054, 0.9657]], "relaxed_in": "r²SCAN", "before_relaxation": {"source": "a measured one from the Crystallography Open Database", "space_group": "I4cm", "cell": {"a": 7.269, "c": 10.463}, "sites": [["K", "4a", 0, 0, 0], ["K", "8c", 0.2, 0.7, 0.25], ["N", "4b", 0.5, 0, 0.044], ["O", "4a", 0, 0, 0.25], ["O", "8c", 0.1, 0.6, 0.981]]}}, "notes_on_the_results": {"notes": ["DFT reaches this structure both by itself and after a learned potential has taken the relaxation's first steps. No distortion of lower symmetry was looked for, except any that an order of spins or orbitals brings, so the crystal may be unstable against one.", "With a gap as narrow as this crystal's, r²SCAN can put the wrong valley lowest, as it does in Ge.", "The relaxed crystal is itself among the listed phases, one from the Materials Project, and the Materials Project or the COD lists a sample in its space group.", "No moments survive from a start with parallel spins.", "The band gap is indirect, from Γ to the zone-boundary point k = (0.5, 0.5, 0). The least direct gap lies at Γ. Here k is in the reciprocal axes of the conventional cell.", "In r²SCAN, a gap as narrow as this crystal's is often half the real one, or less."]}, "run_times": {"relaxation_and_ground_state": ["r²SCAN single point, 5 runs (14 atoms): from 6 s (75 k-points, light settings) to 34 s (75 k-points, spin-polarised, light settings) on 4 vCPUs, summing to 86 s.", "r²SCAN relaxation, 2 runs (14 atoms, 75 k-points, 6 steps): 21 to 65 s each on 4 vCPUs.", "r²SCAN single point with band energies, 2 runs (14 atoms, 5×5×5 k-mesh): 10 s (bands at 14 k-points) and 23 s (bands at 61 k-points) on 4 vCPUs.", "Together these used 14 vCPU-minutes."]}}